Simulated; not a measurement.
{"material": "amorphous SiO₂/largely crystalline HfO₂ with an oxide layer of 75% La and 25% Nb", "family": "dipole layers between amorphous silica and largely crystalline hafnia", "design": {"dopant": "Nb", "codopant": "La", "share": 75}, "added_cations_1e14_per_cm2": {"La": 5.44, "Nb": 1.81}, "method": "Learned potentials made this structure. NEP89 quenched the two films, and PET-MAD relaxed them, and then, with every mass set to 25 u, melted the middle of the stack at 5000 K, held it at 3200 K for 4.5 ps, cooled it to 1400 K in 9 ps and then to 100 K, and relaxed it. r²SCAN at 500 eV (PAW, Γ point, dipole correction) then relaxed it for up to 12 steps, towards 0.12 eV/Å. Atoms tagged 0 stayed where the potentials put them, and those tagged 2 moved as one body. The undoped stacks' and crystalline oxides' values were calculated beforehand in the DFT code, with the same PAW files. A threshold shift is the vacuum step of a blank, which is the same stack with a layer of HfO₂, less this stack's.", "check_against_measurements": "This method missed its check: for six elements, differences between mean shifts were 0.32 V off, where 0.25 was allowed and predicting no change gives 0.44. That supports a large change's direction, and not its size. The other quantities are unchecked. No measured shift was compared for Nb.", "limits": "There is no silicon channel, gate metal or fixed charge, and the layer was put at the interface by hand. The potentials have no explicit long-range electrostatics. PET-MAD's energies favour large dipoles more than r²SCAN's do, so it probably exaggerates differences between layers. The slab's free faces can set its gap. The melt's height is fixed by an assumed volume for each oxide, which the added thickness mostly repeats.", "note": "This is one small glass. Its step scatters from glass to glass by 0.6 to 1.2 V, depending on the layer, so only the mean of many is a prediction. A state's shares are as the DFT code divides it among the atoms, and another division would give other shares.", "zero_of_the_shifts": "The blank only adds HfO₂ to HfO₂, which should shift nothing, yet its vacuum step lies 0.26 ± 0.05 V from that of the stack with no layer, for an unknown cause. So the zero of these shifts is unsure by about that much, and those from the blank were mostly more negative than the measured ones.", "threshold_shift_of_all_cells_V": {"mean": -0.548, "standard_error": 0.065, "cells": 128, "mean_from_the_stack_with_no_layer": -0.283}, "r2SCAN": {"vacuum_step_hafnia_less_silica_eV": -0.933, "slab_gap_eV": 3.835, "highest_filled_state_shares": {"Si": 0.0, "O": 0.93, "Hf": 0.04, "La": 0.03, "Nb": 0.0}, "lowest_empty_state_shares": {"Si": 0.0, "O": 0.33, "Hf": 0.06, "La": 0.05, "Nb": 0.55}, "threshold_shift_V": -0.979, "largest_force_left_eV_per_angstrom": 0.057, "dopants": {"La": {"effective_coordination_number": 5.88, "oxygen_bond_angstrom": 2.451, "share_of_its_oxygens_on_Si": 0.29, "share_of_its_oxygens_on_Hf": 0.61}, "Nb": {"effective_coordination_number": 4.74, "oxygen_bond_angstrom": 1.935, "share_of_its_oxygens_on_Si": 0.3, "share_of_its_oxygens_on_Hf": 0.3}}, "Si_O_Si_bridges": 43, "oxygens_on_one_Si": 9, "O_O_bonds": 0}, "structure_from_the_learned_potentials": {"cell_angstrom": [10.5, 10.5, 30.0], "elements": "Si Si O O O O Si Si O Si Si Si O O Si O O O O O Si Si Si O Si Si O O Si Si O Si O O O O O Si Si O O O O O O O O O O O Si O Si O O O Si O O O Si O O O O O O O O Si Si O O O O O O O O Hf Hf O Hf Hf O O Hf O O Hf Hf O O O Hf O O O O O O O Hf O O Hf Hf Hf Hf O O Hf Hf O O O Hf Hf O O O O O O Hf O O Hf Hf O O O O Hf O O Hf O O O Hf O Hf O La O La La O La Nb O O O O O O O O O La La O O O Nb", "tags": "0101000101110111110101010110000011101111000110111011010110100001100110101222221122222221122112121212111111122221122122211121221212122111112211111111111111111111111111", "positions_angstrom": [[0.085, 1.847, 6.473], [1.062, 8.2, 9.505], [5.733, 1.923, 9.135], [2.488, 4.037, 12.241], [9.48, 2.924, 5.842], [9.494, 8.159, 6.413], [8.336, 3.964, 6.468], [0.35, 9.796, 13.953], [6.788, 7.422, 6.183], [3.149, 2.795, 11.471], [6.988, 1.866, 10.137], [2.19, 10.278, 11.626], [6.843, 3.628, 5.894], [3.692, 3.337, 10.06], [4.132, 7.931, 11.521], [3.079, 6.735, 11.844], [5.327, 7.893, 12.65], [8.464, 6.87, 13.51], [8.656, 5.58, 6.364], [7.524, 9.323, 13.181], [0.212, 9.227, 6.764], [2.42, 5.625, 12.888], [4.4, 2.756, 8.74], [9.064, 4.143, 12.819], [8.275, 7.118, 6.845], [8.79, 7.016, 9.934], [1.326, 9.304, 10.674], [4.267, 8.167, 5.402], [3.259, 9.254, 6.152], [3.869, 7.798, 8.52], [1.657, 8.867, 6.04], [5.261, 3.991, 6.155], [5.266, 10.455, 13.559], [8.36, 5.602, 10.565], [5.829, 4.836, 13.01], [4.216, 2.88, 5.53], [3.584, 9.46, 11.719], [5.782, 1.122, 12.595], [6.015, 8.98, 13.656], [2.478, 1.349, 11.184], [1.594, 2.156, 5.924], [10.28, 0.24, 6.277], [2.362, 7.375, 8.948], [4.65, 7.856, 9.969], [1.505, 0.007, 13.048], [8.092, 7.309, 8.465], [8.359, 1.46, 9.403], [4.522, 2.35, 12.453], [7.289, 3.25, 10.932], [3.715, 9.208, 7.722], [8.645, 4.168, 11.28], [8.335, 8.115, 11.039], [5.203, 6.975, 6.081], [8.198, 4.922, 15.376], [8.313, 3.641, 8.049], [10.051, 8.854, 12.927], [8.609, 8.211, 12.64], [0.012, 2.103, 8.074], [10.422, 7.105, 9.842], [4.516, 6.73, 7.52], [3.172, 1.799, 6.201], [5.078, 5.465, 5.455], [3.427, 1.845, 7.812], [4.722, 5.574, 16.916], [9.798, 3.494, 10.282], [3.462, 0.288, 5.644], [4.916, 3.97, 7.767], [3.317, 5.578, 14.225], [6.446, 0.73, 11.211], [9.313, 2.744, 8.943], [5.509, 3.407, 13.52], [0.502, 9.185, 8.382], [2.82, 7.739, 19.056], [4.327, 4.269, 22.786], [1.851, 2.514, 24.543], [4.66, 6.019, 24.597], [9.91, 2.512, 24.598], [1.851, 6.016, 24.544], [5.725, 9.809, 20.14], [1.212, 7.988, 16.929], [3.217, 9.516, 23.07], [7.1, 9.517, 24.542], [5.805, 7.765, 24.172], [0.553, 4.261, 24.173], [4.327, 0.767, 22.786], [1.8, 7.766, 22.585], [0.552, 7.762, 24.172], [10.179, 6.72, 16.01], [2.202, 6.284, 17.106], [0.556, 0.762, 24.173], [8.468, 9.515, 23.07], [0.457, 2.505, 20.618], [0.369, 0.729, 18.898], [9.58, 0.763, 22.785], [4.171, 2.816, 19.45], [7.05, 7.762, 22.585], [3.199, 1.683, 15.912], [1.851, 9.514, 24.543], [3.031, 9.576, 20.871], [7.101, 6.017, 24.545], [8.039, 3.94, 18.795], [5.189, 2.672, 17.695], [6.964, 4.148, 20.443], [5.206, 4.713, 19.707], [2.926, 2.604, 21.017], [1.476, 7.612, 20.533], [1.423, 4.32, 20.42], [3.216, 6.018, 23.071], [5.802, 0.765, 24.173], [4.659, 9.515, 24.597], [7.098, 2.514, 24.542], [3.953, 9.456, 18.967], [9.645, 9.536, 19.217], [9.91, 6.013, 24.595], [1.8, 4.265, 22.587], [5.287, 7.558, 19.112], [8.466, 2.512, 23.071], [8.467, 6.013, 23.07], [4.657, 2.518, 24.598], [8.233, 9.494, 20.938], [9.874, 9.494, 17.148], [0.244, 7.795, 18.774], [9.577, 4.261, 22.786], [5.787, 2.329, 20.514], [3.217, 2.517, 23.07], [7.05, 0.764, 22.586], [8.023, 8.171, 18.709], [5.802, 4.266, 24.174], [9.557, 2.477, 18.996], [7.047, 4.266, 22.587], [7.724, 6.072, 20.678], [1.8, 0.767, 22.586], [9.578, 7.764, 22.783], [6.843, 7.948, 20.315], [0.498, 9.484, 20.726], [2.815, 4.193, 18.795], [7.039, 0.754, 20.511], [8.199, 0.638, 18.859], [4.328, 7.767, 22.784], [9.91, 9.512, 24.597], [1.681, 0.785, 20.497], [0.27, 5.973, 20.578], [3.927, 6.044, 18.681], [2.872, 5.958, 20.887], [2.713, 4.328, 16.042], [9.69, 2.173, 16.994], [7.602, 9.713, 16.676], [9.314, 5.891, 18.37], [5.18, 10.324, 17.374], [5.996, 5.961, 15.057], [5.019, 1.445, 16.391], [6.68, 2.229, 13.365], [5.023, 3.334, 15.033], [9.982, 0.488, 14.625], [8.293, 2.482, 20.92], [3.225, 0.982, 19.076], [0.206, 4.13, 18.692], [0.298, 4.103, 15.064], [1.138, 9.021, 15.13], [0.88, 6.001, 13.222], [8.769, 2.587, 14.939], [1.083, 0.75, 16.59], [6.084, 8.405, 15.146], [2.445, 9.517, 17.436], [6.833, 1.178, 15.769], [9.84, 5.621, 14.497]]}, "structure_after_r2SCAN": {"cell_angstrom": [10.5, 10.5, 30.0], "elements": "Si Si O O O O Si Si O Si Si Si O O Si O O O O O Si Si Si O Si Si O O Si Si O Si O O O O O Si Si O O O O O O O O O O O Si O Si O O O Si O O O Si O O O O O O O O Si Si O O O O O O O O Hf Hf O Hf Hf O O Hf O O Hf Hf O O O Hf O O O O O O O Hf O O Hf Hf Hf Hf O O Hf Hf O O O Hf Hf O O O O O O Hf O O Hf Hf O O O O Hf O O Hf O O O Hf O Hf O La O La La O La Nb O O O O O O O O O La La O O O Nb", "tags": "0101000101110111110101010110000011101111000110111011010110100001100110101222221122222221122112121212111111122221122122211121221212122111112211111111111111111111111111", "positions_angstrom": [[0.085, 1.847, 6.473], [1.051, 8.185, 9.501], [5.733, 1.923, 9.135], [2.481, 3.998, 12.246], [9.48, 2.924, 5.842], [9.494, 8.159, 6.413], [8.336, 3.964, 6.468], [0.376, 9.851, 13.904], [6.788, 7.422, 6.183], [3.114, 2.758, 11.45], [6.991, 1.847, 10.13], [2.225, 10.234, 11.593], [6.843, 3.628, 5.894], [3.672, 3.323, 10.053], [4.125, 7.868, 11.477], [3.033, 6.709, 11.819], [5.297, 7.811, 12.625], [8.575, 6.919, 13.412], [8.656, 5.58, 6.364], [7.469, 9.299, 13.166], [0.212, 9.227, 6.764], [2.38, 5.598, 12.874], [4.4, 2.756, 8.74], [9.013, 4.145, 12.804], [8.275, 7.118, 6.845], [8.781, 7.016, 9.929], [1.31, 9.273, 10.68], [4.267, 8.167, 5.402], [3.259, 9.254, 6.152], [3.869, 7.798, 8.52], [1.657, 8.867, 6.04], [5.261, 3.991, 6.155], [5.2, 10.374, 13.491], [8.333, 5.607, 10.555], [5.737, 4.739, 12.978], [4.216, 2.88, 5.53], [3.626, 9.425, 11.586], [5.755, 1.042, 12.552], [5.967, 8.915, 13.621], [2.44, 1.315, 11.146], [1.594, 2.156, 5.924], [10.28, 0.24, 6.277], [2.362, 7.375, 8.948], [4.681, 7.776, 9.942], [1.666, -0.103, 13.076], [8.092, 7.309, 8.465], [8.365, 1.455, 9.392], [4.489, 2.263, 12.402], [7.28, 3.233, 10.92], [3.715, 9.208, 7.722], [8.618, 4.171, 11.262], [8.327, 8.156, 10.988], [5.203, 6.975, 6.081], [8.036, 4.884, 15.252], [8.313, 3.641, 8.049], [10.006, 9.046, 12.82], [8.62, 8.283, 12.58], [0.012, 2.103, 8.074], [10.414, 7.083, 9.826], [4.516, 6.73, 7.52], [3.172, 1.799, 6.201], [5.078, 5.465, 5.455], [3.427, 1.845, 7.812], [4.522, 5.476, 16.904], [9.789, 3.498, 10.282], [3.462, 0.288, 5.644], [4.916, 3.97, 7.767], [3.29, 5.565, 14.21], [6.462, 0.685, 11.182], [9.313, 2.744, 8.943], [5.441, 3.308, 13.494], [0.502, 9.185, 8.382], [2.646, 7.67, 19.109], [4.075, 4.2, 22.784], [1.598, 2.445, 24.542], [4.407, 5.95, 24.596], [9.657, 2.443, 24.597], [1.598, 5.947, 24.543], [5.504, 9.736, 20.115], [0.97, 7.929, 16.884], [2.964, 9.447, 23.069], [6.847, 9.448, 24.541], [5.552, 7.696, 24.171], [0.301, 4.192, 24.172], [4.075, 0.698, 22.785], [1.547, 7.698, 22.583], [0.3, 7.694, 24.17], [9.995, 6.64, 15.998], [2.02, 6.251, 17.118], [0.303, 0.693, 24.172], [8.215, 9.446, 23.069], [0.216, 2.438, 20.64], [0.133, 0.662, 18.928], [9.327, 0.694, 22.784], [3.945, 2.741, 19.43], [6.797, 7.693, 22.584], [3.007, 1.735, 16.006], [1.598, 9.445, 24.542], [2.804, 9.527, 20.873], [6.849, 5.949, 24.543], [7.816, 3.881, 18.804], [5.093, 2.582, 17.744], [6.719, 4.078, 20.44], [4.965, 4.637, 19.711], [2.696, 2.544, 21.003], [1.261, 7.544, 20.527], [1.206, 4.239, 20.412], [2.964, 5.949, 23.069], [5.55, 0.696, 24.171], [4.406, 9.446, 24.596], [6.845, 2.445, 24.541], [3.731, 9.391, 18.962], [9.434, 9.468, 19.217], [9.658, 5.944, 24.594], [1.547, 4.196, 22.586], [5.102, 7.471, 19.078], [8.214, 2.443, 23.07], [8.215, 5.944, 23.069], [4.404, 2.45, 24.597], [8.003, 9.427, 20.937], [9.669, 9.436, 17.131], [0.055, 7.746, 18.766], [9.325, 4.192, 22.785], [5.544, 2.257, 20.52], [2.964, 2.448, 23.069], [6.797, 0.696, 22.585], [7.816, 8.093, 18.712], [5.55, 4.198, 24.172], [9.321, 2.41, 19.011], [6.795, 4.198, 22.586], [7.494, 6.0, 20.676], [1.547, 0.698, 22.584], [9.326, 7.695, 22.782], [6.622, 7.877, 20.305], [0.27, 9.409, 20.736], [2.598, 4.116, 18.762], [6.802, 0.686, 20.513], [7.965, 0.563, 18.862], [4.076, 7.698, 22.782], [9.657, 9.444, 24.596], [1.454, 0.721, 20.501], [0.044, 5.903, 20.557], [3.716, 5.974, 18.655], [2.629, 5.869, 20.892], [2.465, 4.293, 15.996], [9.472, 2.086, 17.012], [7.358, 9.65, 16.726], [9.123, 5.827, 18.435], [4.957, 10.27, 17.344], [5.717, 5.892, 15.014], [4.85, 1.428, 16.394], [6.633, 2.153, 13.346], [4.897, 3.216, 14.987], [10.099, 0.622, 14.539], [8.053, 2.406, 20.916], [2.984, 0.914, 19.064], [-0.007, 4.041, 18.698], [0.154, 4.046, 15.085], [0.977, 8.982, 15.117], [0.848, 5.934, 13.244], [8.67, 2.529, 14.942], [0.928, 0.704, 16.646], [6.005, 8.328, 15.107], [2.235, 9.415, 17.445], [6.65, 1.097, 15.761], [9.685, 5.566, 14.452]]}, "run_times": ["melt and quench of 2 cells with the learned potential PET-MAD, 64 runs (166 atoms): 2,450 to 6,468 s each on 4 vCPUs (AMD EPYC, Intel Xeon).", "r²SCAN relaxation, 128 runs (166 atoms): 124 to 1,191 s each on 16 vCPUs (AMD EPYC, Intel Xeon).", "HSE06 single point, 4 runs (166 atoms): 526 to 824 s each on 16 vCPUs (AMD EPYC, Intel Xeon)."]}